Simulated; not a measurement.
{"formula": "(NH4)2SnP4O13", "space_group": "P-1", "property": "spin–orbit splittings at the band edges", "method": {"name": "r²SCAN with spin–orbit coupling", "program": "dft", "known_error": "In our tests on 11 semiconductors with no atom heavier than tellurium, r²SCAN's split-off energies were typically 5% under the measured ones (in Carrier and Wei, arXiv:cond-mat/0403409), while its gaps are usually too narrow, and its spin splittings have had only one test against measurement (Sakano et al., arXiv:1205.3005)."}, "notes": ["The bands, and so the gap, were made self-consistent with spin–orbit coupling, with no atom moved.", "The crystal has an inversion, which with time reversal keeps every level twofold, so no band's spins are split.", "Coordinates of k are in the reciprocal axes of the conventional cell.", "The remaining notes are on the crystal's structure and ground state.", "The gap in r²SCAN+rVV10 is typically 20 to 30% too narrow, by our tests."], "values": {"r²SCAN_gap_without_the_coupling_eV": 5.12, "r²SCAN_gap_with_the_coupling_eV": 5.12, "valence_top_at": "near k = (0.08, −0.08, 0.25)", "conduction_bottom_at": "Γ", "valence_spin_splitting_meV": 0, "valence_spin_splitting_coefficient_α_eV_Å": 0, "conduction_spin_splitting_meV": 0, "conduction_spin_splitting_coefficient_α_eV_Å": 0}, "structure": {"cell": {"a": 5.07, "b": 7.996, "c": 14.896, "alpha": 83.94, "beta": 84.12, "gamma": 80.18}, "sites": [["N", "2i", 0.1869, 0.2314, -0.0041], ["N", "2i", 0.2388, 0.1613, 0.4687], ["H", "2i", 0.0055, 0.7176, 0.9802], ["H", "2i", 0.2062, 0.2401, 0.4111], ["H", "2i", 0.0683, 0.1804, 0.5131], ["H", "2i", 0.1983, 0.2199, 0.928], ["H", "2i", 0.2438, 0.1123, 0.0293], ["H", "2i", 0.3272, 0.3033, 0.0081], ["H", "2i", 0.2679, 0.0365, 0.4528], ["H", "2i", 0.4046, 0.1831, 0.4974], ["Sn", "2i", 0.0422, 0.4407, 0.7417], ["P", "2i", 0.1805, 0.8279, 0.7118], ["P", "2i", 0.1839, 0.9146, 0.1893], ["P", "2i", 0.3905, 0.7219, 0.3583], ["P", "2i", 0.4721, 0.5955, 0.8473], ["O", "2i", 0.0278, 0.2019, 0.8041], ["O", "2i", 0.0266, 0.1002, 0.207], ["O", "2i", 0.0585, 0.6816, 0.6826], ["O", "2i", 0.2471, 0.5765, 0.3394], ["O", "2i", 0.2224, 0.4597, 0.1575], ["O", "2i", 0.2409, 0.9584, 0.6398], ["O", "2i", 0.2866, 0.8048, 0.4428], ["O", "2i", 0.3416, 0.4498, 0.8205], ["O", "2i", 0.308, 0.343, 0.6424], ["O", "2i", 0.3587, 0.6635, 0.9342], ["O", "2i", 0.3502, 0.9298, 0.103], ["O", "2i", 0.3582, 0.8646, 0.2731], ["O", "2i", 0.4362, 0.7453, 0.7636]], "relaxed_in": "r²SCAN+rVV10", "starting_structure": "a calculated one from the Materials Project"}, "ground_state": {"method": "r²SCAN+rVV10", "program": "dft", "energy_above_hull_meV_per_atom": 0, "magnetic_order": "none"}, "notes_on_the_results": {"notes": ["Without the coupling, neither edge is a threefold level that lies clear of the other bands, so no split-off energy is given."]}, "run_times": {"this_property": ["r²SCAN single point, 2 runs (56 atoms): 11 s (18 k-points) and 23 s (80 k-points) on 16 vCPUs (AMD EPYC).", "r²SCAN single point with band energies, 2 runs (56 atoms, 18 k-points): 11 s (bands at 8 k-points) and 33 s (bands at 70 k-points) on 16 vCPUs (AMD EPYC).", "r²SCAN+SOC single point with band energies (56 atoms, 18 k-points, with a search for the band edges over many further k-points): 45 s on 16 vCPUs (AMD EPYC).", "Together these used 33 vCPU-minutes."]}}